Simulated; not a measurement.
{"formula": "C23H40N2O5", "space_group": "P1", "property": "band gap", "method": {"name": "HSE06, without phonons or spin–orbit coupling, but for the values that name the coupling", "program": "dft", "known_error": "In our tests on crystals of molecules or rare-gas atoms, HSE06's gap was 2 to 4.6 eV narrower than our G₀W₀'s and 3.8 narrower than one measured band gap, though 0.3 above one edge of absorption."}, "notes": ["Coordinates of k are in the reciprocal axes of the conventional cell."], "caution": "The crystal's structure or ground state is in some doubt; see the notes after the results.", "structure": {"cell": {"a": 4.979, "b": 9.464, "c": 13.382, "alpha": 73.79, "beta": 86.24, "gamma": 80.28}, "sites": [["C", "1a", 0, 0, 0], ["C", "1a", -0.0032, 0.2609, 0.5389], ["C", "1a", 0.0059, 0.4509, 0.3665], ["C", "1a", 0.0347, 0.9952, 0.8054], ["C", "1a", 0.0322, 0.458, 0.1716], ["C", "1a", 0.1278, 0.3548, 0.4671], ["C", "1a", 0.1273, 0.1651, 0.6358], ["C", "1a", 0.1839, 0.4249, 0.2733], ["C", "1a", 0.2356, 0.4346, 0.0852], ["C", "1a", 0.2975, 0.9294, 0.0188], ["C", "1a", 0.2089, 0.5168, 0.6812], ["C", "1a", 0.3662, 0.8653, 0.5001], ["C", "1a", 0.3551, 0.9803, 0.3042], ["C", "1a", 0.3727, 0.5152, 0.7723], ["C", "1a", 0.5254, 0.9298, 0.4017], ["C", "1a", 0.6566, 0.0565, 0.4156], ["C", "1a", 0.6617, 0.6658, 0.8131], ["C", "1a", 0.7319, 0.6855, 0.3814], ["C", "1a", 0.7581, 0.8108, 0.7759], ["C", "1a", 0.8689, 0.6147, 0.1398], ["C", "1a", 0.9109, 0.1051, 0.0683], ["C", "1a", 0.9255, 0.8514, 0.833], ["C", "1a", 0.9492, 0.0847, 0.886], ["H", "1a", 0.0364, 0.1935, 0.0517], ["H", "1a", 0.002, 0.6972, 0.1358], ["H", "1a", 0.0584, 0.1807, 0.8648], ["H", "1a", 0.1481, 0.648, 0.3711], ["H", "1a", 0.1298, 0.448, 0.0134], ["H", "1a", 0.0549, 0.6165, 0.6611], ["H", "1a", 0.2578, 0.97, 0.8033], ["H", "1a", 0.1976, 0.0731, 0.3102], ["H", "1a", 0.2396, 0.9566, 0.5242], ["H", "1a", 0.2356, 0.79, 0.4891], ["H", "1a", 0.1062, 0.4192, 0.701], ["H", "1a", 0.2836, 0.3087, 0.2928], ["H", "1a", 0.2547, 0.8915, 0.2946], ["H", "1a", 0.3355, 0.3655, 0.4808], ["H", "1a", 0.333, 0.8759, 0.1014], ["H", "1a", 0.3475, 0.4926, 0.2622], ["H", "1a", 0.3584, 0.3237, 0.1067], ["H", "1a", 0.3649, 0.845, 0.977], ["H", "1a", 0.2468, 0.5127, 0.8425], ["H", "1a", 0.3762, 0.5159, 0.0689], ["H", "1a", 0.4285, 0.0152, 0.9934], ["H", "1a", 0.3389, 0.5138, 0.6127], ["H", "1a", 0.5055, 0.8055, 0.5631], ["H", "1a", 0.4822, 1.0187, 0.2355], ["H", "1a", 0.4994, 0.1409, 0.4341], ["H", "1a", 0.5383, 0.4206, 0.7902], ["H", "1a", 0.6991, 0.1585, 0.0547], ["H", "1a", 0.6844, 0.882, 0.7012], ["H", "1a", 0.7317, 0.1294, 0.8757], ["H", "1a", 0.7665, 0.1074, 0.345], ["H", "1a", 0.7024, 0.6317, 0.1947], ["H", "1a", 0.7985, 0.0154, 0.4798], ["H", "1a", 0.7521, 0.1117, 0.6864], ["H", "1a", 0.7819, 0.6356, 0.0633], ["H", "1a", 0.7864, 0.2518, 0.5285], ["H", "1a", 0.8012, 0.4267, 0.3607], ["H", "1a", 0.8738, 0.9115, 0.0216], ["H", "1a", 0.889, 0.3778, 0.1828], ["H", "1a", 0.9305, 0.045, 0.1508], ["H", "1a", 0.9885, 0.7736, 0.9073], ["O", "1a", 0.3723, 0.1547, 0.6534], ["O", "1a", 0.5134, 0.6398, 0.3865], ["O", "1a", 0.4898, 0.6513, 0.7446], ["O", "1a", 0.7632, 0.8215, 0.3867], ["O", "1a", 0.7247, 0.5709, 0.8937], ["N", "1a", 0.9544, 0.088, 0.7029], ["N", "1a", 0.9749, 0.6062, 0.3676]], "relaxed_in": "r²SCAN+rVV10", "starting_structure": "a measured one from the Crystallography Open Database"}, "values": {"band_gap_eV": 4.94, "gap_type": "direct", "valence_top_at": "zone-boundary point k = (0, 0.5, 0)", "conduction_bottom_at": "zone-boundary point k = (0, 0.5, 0)", "least_direct_gap_eV": 4.94, "band_gap_with_spin_orbit_eV": 4.94}, "ground_state": {"method": "r²SCAN+rVV10", "program": "dft", "energy_above_hull_meV_per_atom": 114, "band_gap_eV": 3.83, "magnetic_order": "none"}, "notes_on_the_results": {"notes": ["The valence bands are as high at the zone-boundary point k = (0, 0, 0.5), to within 0.01 eV.", "Spin–orbit coupling doesn't change the gap in r²SCAN on this structure, and so is taken not to change HSE06's.", "The remaining notes are on the crystal's structure and ground state.", "The crystal's relaxation moved far from the starting structure.", "Its volume ends 5% smaller than in the measured structure from which it began. The calculation leaves out thermal and zero-point expansion."]}, "run_times": {"this_property": ["HSE06 single point with band energies (70 atoms, 12 k-points, bands at 5 k-points): 1.9 min on 32 vCPUs (Intel Xeon).", "r²SCAN single point, 2 runs (70 atoms): 24 s (24 k-points) and 27 s (80 k-points) on 16 vCPUs.", "r²SCAN single point with band energies, 2 runs (70 atoms, 24 k-points): 22 s (bands at 45 k-points) and 28 s (bands at 80 k-points) on 16 vCPUs (AMD EPYC).", "r²SCAN+SOC single point with band energies (70 atoms, 24 k-points, with a search for the band edges over many further k-points): 89 s on 16 vCPUs (AMD EPYC).", "Together these used 1.9 vCPU-hours.", "Of these, the runs added for a study of the band edges with spin–orbit coupling (methods run: r²SCAN, r²SCAN+SOC) used 51 vCPU-minutes.", "A calculation may also rest on runs that weren't added for it."]}}